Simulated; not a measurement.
{"formula": "CaGa2O4", "space_group": "Pna2_1", "property": "relaxed structure and formation energy", "method": {"name": "r²SCAN", "program": "dft", "known_error": "On oxides and halides in our tests, it missed measured formation enthalpies by 0.07 eV per atom and volumes by 1% on average. Its competing phases and elements may have used one too. Put on one zero, their energies agreed within 0.13 meV per atom in nine of ten, but about one magnetic run in fifty ended in another state."}, "notes": ["A learned potential took the relaxation's first steps, and DFT finished it. No distortion of lower symmetry was looked for, except any that an order of spins or orbitals brings, so the crystal may be unstable against one.", "The hull is built from a list of measured and predicted phases of these elements, in the same method. Most of those were relaxed by a learned potential and then loosely by DFT, which in a few left the potential's cell as it was.", "A label such as Ca1 counts that element's sites, in the structure's order.", "The formation energy is relative to fcc Ca, α-Ga and O₂ molecules.", "The gap in r²SCAN is typically 20 to 30% too narrow, by our tests."], "values": {"formation_energy_eV_per_atom": -2.459, "energy_above_hull_meV_per_atom": 0, "cohesive_energy_eV_per_atom": 5.19, "band_gap_eV": 3.77, "gap_is_direct": true, "least_direct_gap_eV": 3.77, "density_g_per_cm3": 4.44, "volume_Å3_per_atom": 13.02, "magnetic_order": "none", "dimensions_of_bonding": 3, "is_polar": true, "nearest_neighbours_Å": {"Ga–O": 1.82, "Ca–O": 2.26}, "neighbours": {"Ca1": "7 O (6 at 2.32 to 2.65 and 1 at 3.10 Å) [1 more O at 3.52 Å]", "Ca2": "7 O (6 at 2.26 to 2.63 and 1 at 3.00 Å) [1 more O at 3.13 Å]", "Ga1, Ga2 and Ga4": "4 O at 1.82 to 1.86 Å [GaO₄, with angles of 95 to 128°]", "Ga3": "4 O (2 at 1.85, 1 at 1.86 and 1 at 1.88 Å) [GaO₄ tetrahedron, angles 98 to 129°]", "O1 and O3": "2 Ga at 1.83 Å (113 to 116° apart) and 1 Ca at 2.26 to 2.32 Å", "O2 and O5": "2 Ga at 1.82 to 1.85 Å (108 to 115° apart) and 2 Ca (1 at 2.26 to 2.39 and 1 at 3.00 to 3.10 Å)", "O4 and O8": "2 Ga at 1.86 to 1.88 Å (109 to 115° apart) and 2 Ca at 2.38 to 2.63 Å", "O6": "2 Ga at 1.86 Å (140° apart) and 2 Ca at 2.49 and 2.56 Å", "O7": "2 Ga at 1.85 Å (109° apart) and 2 Ca at 2.26 and 2.65 Å"}, "shortest_distances_of_other_pairs_Å": {"Ga–Ga": 2.99, "Ca–Ga": 3.16, "Ca–Ca": 3.88}, "lowest_mixture_of_other_formulas": [{"formula": "Ca3Ga4O9", "space_group": "Cmm2", "share_of_atoms": 0.571, "formation_energy_eV_per_atom": -2.57, "structure_is_from": "the Materials Project"}, {"formula": "CaGa4O7", "space_group": "C2/c", "share_of_atoms": 0.429, "formation_energy_eV_per_atom": -2.306, "structure_is_from": "the Materials Project"}], "energy_above_that_mixture_meV_per_atom": -2}, "measured": ["Measured at an unlisted temperature: a = 10.189 Å, b = 7.725 Å and c = 9.032 Å (Zeitschrift für anorganische und allgemeine Chemie, 1973; COD 2002270). The relaxed volume is 2.5% larger. In the measured cell, the relaxed fractional coordinates put every atom within 0.12 Å of its measured place.", "Measured: volume 12.69 Å³/atom (diffraction)."], "structure": {"cell": {"a": 10.329, "b": 7.727, "c": 9.133}, "sites": [["Ca", "4a", 0.1144, 0.0027, 0], ["Ca", "4a", 0.1796, 0.4933, 0.0482], ["Ga", "4a", 0.094, 0.6853, 0.6717], ["Ga", "4a", 0.1166, 0.2838, 0.6729], ["Ga", "4a", 0.129, 0.6917, 0.3448], ["Ga", "4a", 0.1517, 0.2399, 0.3458], ["O", "4a", 0.0314, 0.4764, 0.6081], ["O", "4a", 0.0423, 0.2404, 0.8529], ["O", "4a", 0.047, 0.1729, 0.1944], ["O", "4a", 0.0921, 0.1338, 0.5157], ["O", "4a", 0.1798, 0.6578, 0.8443], ["O", "4a", 0.1974, 0.4706, 0.3193], ["O", "4a", 0.2058, 0.7455, 0.5223], ["O", "4a", 0.2037, 0.7946, 0.1789]], "relaxed_in": "r²SCAN", "before_relaxation": {"source": "a measured one from the Crystallography Open Database", "space_group": "Pna2_1", "cell": {"a": 10.189, "b": 7.725, "c": 9.032}, "sites": [["Ca", "4a", 0.114, 0.0009, 0], ["Ca", "4a", 0.1777, 0.4919, 0.0477], ["Ga", "4a", 0.094, 0.6867, 0.671], ["Ga", "4a", 0.1174, 0.2848, 0.6718], ["Ga", "4a", 0.1286, 0.6914, 0.3439], ["Ga", "4a", 0.1521, 0.2415, 0.3446], ["O", "4a", 0.031, 0.482, 0.6108], ["O", "4a", 0.045, 0.238, 0.8538], ["O", "4a", 0.048, 0.169, 0.1938], ["O", "4a", 0.094, 0.131, 0.5188], ["O", "4a", 0.179, 0.668, 0.8458], ["O", "4a", 0.196, 0.473, 0.3218], ["O", "4a", 0.202, 0.76, 0.5228], ["O", "4a", 0.203, 0.791, 0.1788]]}}, "notes_on_the_results": {"notes": ["Through its 7 O, Ca1 shares edges with 2 Ca and 2 Ga, and corners with 2 Ca and 10 Ga. Through its 7 O, Ca2 shares edges with 2 Ca and 3 Ga, and corners with 2 Ca and 8 Ga. Through its 4 O, each Ga shares edges with 0 to 2 Ca, and corners with 3 to 6 Ca and 4 Ga (Ga–O–Ga 108 to 140°).", "Another structure of this formula, a measured one (COD 2002213) in space group P2_1/c, lies 3 meV per atom above the crystal, which counts as a tie, and its volume is about 2% larger.", "The relaxed crystal is itself among the listed phases, one from the Materials Project, and the Materials Project or the COD lists a sample in its space group.", "No moments survive from a start with parallel spins.", "The band gap is direct, at Γ. The valence bands are as high at the zone-boundary point k = (0, 0, 0.5), to within 0.01 eV. Here k is in the reciprocal axes of the conventional cell."]}, "run_times": {"relaxation_and_ground_state": ["The learned potential PET-MAD, first guess at the structure, which DFT may not use (56 atoms): 25 s on 4 vCPUs (AMD EPYC).", "r²SCAN single point, 2 runs (56 atoms): 74 s (48 k-points) and 93 s (3×3×3 k-mesh, spin-polarised) on 4 vCPUs (AMD EPYC 9R45).", "r²SCAN relaxation (56 atoms, 3×3×3 k-mesh, 5 steps): 4 s on one H100 GPU.", "r²SCAN single point with band energies (56 atoms, 3×3×3 k-mesh, bands at 47 k-points): 50 s on 16 vCPUs (AMD EPYC).", "r²SCAN single point with band energies (56 atoms, 3×3×3 k-mesh, bands at 8 k-points): 93 s on 4 vCPUs (Intel Xeon Platinum 8488C).", "Together these used 32 vCPU-minutes and 4 s of an H100."]}}